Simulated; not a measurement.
{"material": "amorphous SiO₂/largely crystalline HfO₂ with an oxide layer of 75% Lu and 25% V", "family": "dipole layers between amorphous silica and largely crystalline hafnia", "design": {"dopant": "Lu", "codopant": "V", "share": 25}, "added_cations_1e14_per_cm2": {"Lu": 5.44, "V": 1.81}, "method": "Learned potentials made this structure. NEP89 quenched the two films, and PET-MAD relaxed them, and then, with every mass set to 25 u, melted the middle of the stack at 5000 K, held it at 3200 K for 4.5 ps, cooled it to 1400 K in 9 ps and then to 100 K, and relaxed it. r²SCAN at 500 eV (PAW, Γ point, dipole correction) then relaxed it for up to 12 steps, towards 0.12 eV/Å. Atoms tagged 0 stayed where the potentials put them, and those tagged 2 moved as one body. The undoped stacks' and crystalline oxides' values were calculated beforehand in the DFT code, with the same PAW files. A threshold shift is the vacuum step of a blank, which is the same stack with a layer of HfO₂, less this stack's.", "check_against_measurements": "This method missed its check: for six elements, differences between mean shifts were 0.32 V off, where 0.25 was allowed and predicting no change gives 0.44. That supports a large change's direction, and not its size. The other quantities are unchecked. No measured shift was compared for Lu. No measured shift was compared for V.", "limits": "There is no silicon channel, gate metal or fixed charge, and the layer was put at the interface by hand. The potentials have no explicit long-range electrostatics. PET-MAD's energies favour large dipoles more than r²SCAN's do, so it probably exaggerates differences between layers. The slab's free faces can set its gap. The melt's height is fixed by an assumed volume for each oxide, which the added thickness mostly repeats.", "note": "This is one small glass. Its step scatters from glass to glass by 0.6 to 1.2 V, depending on the layer, so only the mean of many is a prediction. A state's shares are as the DFT code divides it among the atoms, and another division would give other shares.", "zero_of_the_shifts": "The blank only adds HfO₂ to HfO₂, which should shift nothing, yet its vacuum step lies 0.26 ± 0.05 V from that of the stack with no layer, for an unknown cause. So the zero of these shifts is unsure by about that much, and those from the blank were mostly more negative than the measured ones. This layer's mean shift is negative from the blank and positive from the stack with no layer, so the calculation doesn't show which way it moves a threshold.", "threshold_shift_of_all_cells_V": {"mean": -0.107, "standard_error": 0.081, "cells": 127, "mean_from_the_stack_with_no_layer": 0.166}, "r2SCAN": {"vacuum_step_hafnia_less_silica_eV": -1.004, "slab_gap_eV": 2.214, "highest_filled_state_shares": {"Si": 0.0, "O": 0.96, "Hf": 0.04, "Lu": 0.0, "V": 0.0}, "lowest_empty_state_shares": {"Si": 0.0, "O": 0.27, "Hf": 0.02, "Lu": 0.01, "V": 0.7}, "threshold_shift_V": -0.524, "largest_force_left_eV_per_angstrom": 0.107, "dopants": {"Lu": {"effective_coordination_number": 5.26, "oxygen_bond_angstrom": 2.203, "share_of_its_oxygens_on_Si": 0.71, "share_of_its_oxygens_on_Hf": 0.19}, "V": {"effective_coordination_number": 3.7, "oxygen_bond_angstrom": 1.71, "share_of_its_oxygens_on_Si": 0.38, "share_of_its_oxygens_on_Hf": 0.25}}, "Si_O_Si_bridges": 38, "oxygens_on_one_Si": 21, "O_O_bonds": 0}, "structure_from_the_learned_potentials": {"cell_angstrom": [10.5, 10.5, 29.0], "elements": "Si O O O O O O O O O Si O Si O O Si Si Si O O O O Si O O O O O Si O O Si O O O Si Si O O O O O O O O Si O Si O O Si Si Si O Si Si Si Si O O Si O O Si O O O Si O O Si O O O Hf Hf Hf O O Hf Hf O O O O Hf O O O Hf O O Hf O O O Hf O O Hf Hf Hf O Hf O O O O Hf O Hf O O O Hf Hf O O O O Hf O Hf O Hf O O O O Hf O O O O O O O Hf O O O O Hf Hf Lu O O O O O O O Lu O O O O O V Lu Lu Lu O O V Lu", "tags": "1011111110001011000010010010010011111100010010001011111110001100110001112112111111112222111212121212212112212222211121222121221212221121112112221111111111111111111111", "positions_angstrom": [[6.614, 4.968, 11.579], [1.604, 3.578, 8.478], [8.945, 1.745, 9.384], [9.405, 6.79, 19.14], [6.64, 6.42, 12.3], [8.477, 9.696, 9.721], [0.124, 0.291, 10.762], [5.91, 4.766, 10.136], [4.897, 9.312, 10.755], [5.848, 6.997, 8.84], [1.526, 3.075, 6.944], [8.261, 9.441, 5.213], [9.753, 1.642, 10.783], [1.726, 1.472, 6.879], [3.455, 0.904, 13.702], [2.543, 10.303, 14.404], [8.939, 3.014, 5.859], [4.393, 4.19, 6.886], [9.164, 0.213, 7.336], [5.529, 4.785, 5.828], [2.586, 10.296, 9.884], [5.599, 0.946, 6.042], [9.341, 0.075, 5.719], [2.284, 6.652, 12.519], [7.541, 5.536, 7.398], [2.897, 3.779, 6.281], [10.245, 2.86, 13.87], [0.413, 10.182, 5.457], [8.28, 0.438, 8.657], [2.053, 9.24, 13.252], [4.138, 5.215, 8.119], [7.196, 8.347, 5.845], [10.148, 4.988, 9.516], [10.012, 6.367, 11.822], [0.283, 2.869, 10.852], [0.816, 1.046, 16.679], [1.724, 9.054, 9.223], [8.204, 4.587, 11.33], [1.435, 9.415, 7.697], [3.192, 10.084, 5.809], [8.231, 4.339, 5.156], [2.067, 1.371, 17.667], [5.116, 2.912, 7.582], [6.744, 0.899, 8.372], [8.303, 6.725, 9.675], [7.1, 5.345, 5.838], [7.702, 2.66, 6.883], [7.386, 6.855, 8.341], [3.07, 8.092, 9.195], [7.171, 6.848, 5.158], [0.871, 3.996, 9.844], [4.891, 5.829, 9.421], [0.503, 6.271, 15.93], [9.338, 9.024, 12.218], [3.999, 9.496, 9.468], [9.222, 5.739, 10.614], [9.776, 9.407, 10.707], [1.708, 10.411, 6.44], [7.702, 8.119, 7.375], [9.097, 1.572, 5.068], [6.172, 7.17, 13.692], [3.936, 3.424, 15.555], [4.488, 10.1, 8.038], [6.295, 1.896, 7.18], [0.43, 8.451, 10.007], [3.489, 4.329, 12.808], [5.653, 8.899, 5.863], [4.717, 10.113, 6.428], [10.487, 3.394, 6.37], [2.034, 4.711, 10.651], [2.952, 5.411, 11.722], [4.061, 6.247, 10.794], [4.748, 6.013, 23.932], [1.019, 4.815, 15.197], [0.102, 5.073, 18.781], [6.187, 9.516, 22.406], [2.968, 7.97, 16.702], [10.305, 0.032, 17.51], [10.412, 2.388, 16.505], [5.519, 0.748, 19.4], [2.935, 4.411, 19.943], [3.401, 9.442, 15.498], [6.385, 2.436, 20.165], [6.523, 6.029, 20.205], [2.306, 6.015, 23.881], [0.936, 2.515, 22.4], [9.999, 9.515, 23.932], [5.072, 0.766, 22.114], [8.448, 4.064, 15.099], [3.716, 2.816, 17.466], [3.774, 6.292, 19.87], [10.321, 7.765, 22.118], [7.623, 7.992, 19.81], [5.073, 7.764, 22.119], [6.855, 7.481, 17.969], [10.322, 4.266, 22.116], [3.083, 8.325, 19.89], [2.306, 2.516, 23.874], [6.142, 8.756, 13.326], [8.852, 4.264, 23.509], [6.19, 2.515, 22.41], [7.264, 4.18, 19.629], [9.999, 6.014, 23.932], [10.498, 8.501, 18.67], [7.019, 5.012, 17.733], [5.072, 4.264, 22.118], [2.348, 0.763, 21.918], [8.683, 1.434, 11.992], [0.938, 6.016, 22.406], [2.306, 9.519, 23.879], [3.6, 4.263, 23.506], [7.557, 2.518, 23.888], [7.6, 4.26, 21.925], [6.304, 9.471, 20.23], [8.053, 6.433, 16.629], [5.194, 6.236, 18.292], [7.6, 0.77, 21.925], [1.13, 2.559, 20.33], [7.599, 7.765, 21.924], [4.747, 9.514, 23.93], [3.6, 0.763, 23.504], [9.14, 3.915, 19.358], [6.186, 6.014, 22.408], [4.05, 6.216, 16.583], [3.601, 7.763, 23.507], [7.557, 9.518, 23.879], [6.608, 1.546, 13.777], [2.35, 4.266, 21.92], [1.205, 9.452, 20.292], [8.852, 7.764, 23.508], [10.0, 2.514, 23.929], [10.321, 0.764, 22.114], [4.635, 4.251, 18.593], [5.001, 1.363, 17.607], [4.748, 2.512, 23.932], [1.818, 7.093, 15.159], [1.954, 4.145, 18.226], [2.107, 0.958, 19.811], [7.557, 6.016, 23.881], [3.814, 10.177, 19.935], [1.242, 5.8, 20.257], [2.35, 7.764, 21.924], [0.937, 9.515, 22.404], [8.853, 0.764, 23.508], [4.683, 2.544, 13.72], [6.98, 6.74, 15.014], [6.141, 3.868, 12.642], [7.329, 0.1, 17.834], [9.818, 6.971, 15.043], [3.654, 2.257, 19.698], [4.324, 8.112, 18.266], [1.03, 6.83, 17.432], [8.019, 3.022, 13.224], [1.259, 0.421, 15.263], [1.998, 8.917, 18.198], [8.997, 8.39, 17.065], [8.38, 10.356, 15.272], [4.584, 6.845, 13.825], [8.582, 10.082, 16.906], [3.87, 8.341, 12.366], [7.63, 10.268, 13.24], [3.211, 5.389, 14.717], [9.812, 5.271, 16.843], [9.057, 9.304, 19.682], [10.083, 3.636, 15.289], [0.395, 7.632, 13.214]]}, "structure_after_r2SCAN": {"cell_angstrom": [10.5, 10.5, 29.0], "elements": "Si O O O O O O O O O Si O Si O O Si Si Si O O O O Si O O O O O Si O O Si O O O Si Si O O O O O O O O Si O Si O O Si Si Si O Si Si Si Si O O Si O O Si O O O Si O O Si O O O Hf Hf Hf O O Hf Hf O O O O Hf O O O Hf O O Hf O O O Hf O O Hf Hf Hf O Hf O O O O Hf O Hf O O O Hf Hf O O O O Hf O Hf O Hf O O O O Hf O O O O O O O Hf O O O O Hf Hf Lu O O O O O O O Lu O O O O O V Lu Lu Lu O O V Lu", "tags": "1011111110001011000010010010010011111100010010001011111110001100110001112112111111112222111212121212212112212222211121222121221212221121112112221111111111111111111111", "positions_angstrom": [[6.717, 5.082, 11.507], [1.604, 3.578, 8.478], [8.927, 1.771, 9.366], [9.673, 7.074, 19.0], [6.792, 6.579, 12.121], [8.486, 9.71, 9.718], [0.149, 0.353, 10.665], [6.006, 4.764, 10.084], [4.945, 9.345, 10.725], [5.848, 6.997, 8.84], [1.526, 3.075, 6.944], [8.261, 9.441, 5.213], [9.794, 1.713, 10.729], [1.726, 1.472, 6.879], [3.573, 1.021, 13.364], [2.627, 10.52, 14.165], [8.939, 3.014, 5.859], [4.393, 4.19, 6.886], [9.164, 0.213, 7.336], [5.529, 4.785, 5.828], [2.612, 10.303, 9.879], [5.599, 0.946, 6.042], [9.341, 0.075, 5.719], [2.422, 6.822, 12.438], [7.541, 5.536, 7.398], [2.897, 3.779, 6.281], [10.412, 3.078, 13.736], [0.413, 10.182, 5.457], [8.28, 0.438, 8.657], [2.008, 9.455, 13.091], [4.138, 5.215, 8.119], [7.196, 8.347, 5.845], [10.181, 5.059, 9.44], [10.091, 6.435, 11.758], [0.314, 2.941, 10.803], [1.083, 1.354, 16.538], [1.752, 9.063, 9.22], [8.298, 4.643, 11.287], [1.435, 9.415, 7.697], [3.192, 10.084, 5.809], [8.231, 4.339, 5.156], [2.364, 1.674, 17.484], [5.116, 2.912, 7.582], [6.744, 0.899, 8.372], [8.327, 6.767, 9.652], [7.1, 5.345, 5.838], [7.702, 2.66, 6.883], [7.386, 6.855, 8.341], [3.088, 8.1, 9.179], [7.171, 6.848, 5.158], [0.895, 4.076, 9.815], [4.939, 5.799, 9.392], [0.729, 6.498, 15.8], [9.399, 9.122, 12.193], [4.014, 9.492, 9.462], [9.288, 5.805, 10.563], [9.808, 9.469, 10.67], [1.708, 10.411, 6.44], [7.702, 8.119, 7.375], [9.097, 1.572, 5.068], [6.348, 7.32, 13.522], [4.13, 3.612, 15.38], [4.488, 10.1, 8.038], [6.295, 1.896, 7.18], [0.456, 8.482, 10.02], [3.542, 4.447, 12.716], [5.653, 8.899, 5.863], [4.717, 10.113, 6.428], [10.487, 3.394, 6.37], [2.017, 4.849, 10.62], [2.999, 5.534, 11.644], [4.143, 6.255, 10.725], [5.079, 6.391, 23.719], [1.223, 5.041, 15.037], [0.401, 5.339, 18.631], [6.518, 9.894, 22.193], [3.203, 8.205, 16.494], [10.602, 0.33, 17.368], [10.664, 2.683, 16.384], [5.807, 1.098, 19.249], [3.259, 4.76, 19.739], [3.577, 9.588, 15.132], [6.68, 2.8, 19.976], [6.822, 6.393, 20.0], [2.638, 6.393, 23.668], [1.268, 2.894, 22.187], [10.33, 9.893, 23.719], [5.403, 1.144, 21.901], [8.636, 4.296, 15.018], [4.013, 3.113, 17.317], [4.095, 6.637, 19.667], [10.652, 8.144, 21.905], [7.901, 8.314, 19.588], [5.404, 8.142, 21.906], [7.137, 7.803, 17.735], [10.654, 4.644, 21.903], [3.399, 8.663, 19.653], [2.638, 2.894, 23.661], [6.269, 8.914, 13.218], [9.184, 4.642, 23.296], [6.521, 2.893, 22.198], [7.565, 4.526, 19.441], [10.33, 6.393, 23.719], [10.789, 8.759, 18.542], [7.296, 5.321, 17.547], [5.403, 4.642, 21.905], [2.679, 1.141, 21.706], [8.789, 1.549, 11.992], [1.269, 6.394, 22.193], [2.638, 9.897, 23.666], [3.931, 4.641, 23.293], [7.888, 2.896, 23.675], [7.931, 4.639, 21.712], [6.591, 9.811, 20.028], [8.326, 6.713, 16.425], [5.482, 6.551, 18.078], [7.931, 1.149, 21.712], [1.449, 2.952, 20.111], [7.93, 8.143, 21.711], [5.078, 9.892, 23.717], [3.932, 1.142, 23.291], [9.422, 4.202, 19.191], [6.518, 6.392, 22.195], [4.273, 6.455, 16.418], [3.932, 8.142, 23.294], [7.888, 9.897, 23.666], [6.701, 1.705, 13.692], [2.681, 4.645, 21.707], [1.519, 9.813, 20.078], [9.183, 8.143, 23.295], [10.332, 2.892, 23.716], [10.652, 1.143, 21.901], [4.943, 4.566, 18.412], [5.306, 1.672, 17.446], [5.079, 2.891, 23.72], [2.012, 7.316, 14.998], [2.269, 4.472, 18.032], [2.385, 1.303, 19.626], [7.888, 6.394, 23.668], [4.095, 10.52, 19.707], [1.555, 6.172, 20.045], [2.681, 8.143, 21.711], [1.268, 9.893, 22.191], [9.184, 1.143, 23.296], [4.779, 2.693, 13.547], [7.204, 6.938, 14.824], [6.25, 4.08, 12.658], [7.643, 0.395, 17.679], [10.006, 7.167, 14.923], [3.948, 2.586, 19.517], [4.61, 8.428, 18.012], [1.296, 7.073, 17.271], [8.136, 3.183, 13.204], [1.494, 0.738, 15.113], [2.272, 9.18, 17.975], [9.32, 8.659, 16.903], [8.689, 10.63, 15.134], [4.775, 6.958, 13.688], [8.895, 10.356, 16.776], [3.972, 8.578, 12.444], [7.759, 10.435, 13.201], [3.4, 5.56, 14.601], [10.065, 5.518, 16.718], [9.349, 9.622, 19.481], [10.286, 3.886, 15.141], [0.51, 7.774, 13.07]]}, "run_times": ["melt and quench of 2 cells with the learned potential PET-MAD, 64 runs (166 atoms): 2,154 to 5,784 s each on 4 vCPUs (AMD EPYC, Intel Xeon).", "r²SCAN relaxation, 128 runs (166 atoms): 105 to 1,331 s each on 16 vCPUs (AMD EPYC, Intel Xeon).", "HSE06 single point, 4 runs (166 atoms): 448 to 877 s each on 16 vCPUs (AMD EPYC, Intel Xeon)."]}